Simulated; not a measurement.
{"formula": "Ba3Np2PuO9", "space_group": "C2/m", "property": "effective masses", "method": {"name": "r²SCAN without spin–orbit coupling or phonons, as the bare bands' conductivity masses, averaged over each edge's carriers at 300 K", "program": "The DFT code and BoltzTraP2 26.3.1"}, "notes": ["A carrier's mass is the harmonic mean over directions.", "The distance to the next band is the least at one k-point, among the states within 0.1 eV of the edge.", "The moments are held in their order, which a real crystal may have lost at 300 K. Another order, even of nearly the same energy, can halve or double a heavy mass.", "Values are capped at 50 mₑ. A heavier mass is only rough, and the interpolation's noise can make it far too light.", "In reality an actinide's 5f bands are much changed by spin–orbit coupling and by correlation, which are left out, so the figures for any edge that is made of them are only a rough guide.", "The remaining notes are on the crystal's structure and ground state.", "A partly filled 5f shell has several states in r²SCAN, and a calculation can end in one that is up to 0.1 eV per atom above the lowest, with another gap and another ranking of the magnetic orders. An order of the 5f electrons can distort a crystal far more here than it really does: in our tests it strained a cubic one by 3.5%.", "The ground state's moments on neptunium and plutonium are the spins alone, without the orbital moments that spin–orbit coupling brings. The real moments on neptunium and plutonium, and their order, may be quite different, or they may vanish.", "r²SCAN puts the filled 5f levels of neptunium and plutonium too high and the empty ones too low, so the real gap may be much wider than r²SCAN's, as it was by 1.5 to 2 eV in our tests of three dioxides.", "r²SCAN can choose the wrong magnetic order, or give one to a crystal that really has none."], "caution": "Some of these results are doubtful; see the notes after them.", "values": {"electron_mass_mₑ": "over 50", "electron_masses_by_direction_mₑ": {"along c": 40, "along b": "over 50", "along a": "over 50"}, "electron_density_of_states_mass_mₑ": 13, "effective_density_of_conduction_states_at_300_K_per_cm3": 1.2e+21, "distance_to_the_next_conduction_band_of_its_spin_eV": 0.35, "hole_mass_mₑ": 14, "hole_masses_by_direction_mₑ": {"along b": 9.5, "along [101]": 9.9, "at 19° from [10−1]": "over 50"}, "hole_density_of_states_mass_mₑ": 11, "effective_density_of_valence_states_at_300_K_per_cm3": 8.6e+20, "distance_to_the_next_valence_band_of_its_spin_eV": 0.0}, "structure": {"cell": {"a": 10.805, "b": 6.22, "c": 7.676, "beta": 90.31}, "sites": [["Ba", "2a", 0, 0, 0], ["Ba", "4i", 0.328, 0, 0.3306], ["Np", "4i", 0.3284, 0, 0.8298], ["Pu", "2c", 0, 0, 0.5], ["O", "2b", 0, 0.5, 0], ["O", "4e", 0.25, 0.25, 0], ["O", "4i", 0.1402, 0, 0.7073], ["O", "8j", 0.1116, 0.247, 0.3584]], "relaxed_in": "r²SCAN", "starting_structure": "a calculated one from the Alexandria database"}, "ground_state": {"method": "r²SCAN", "program": "dft", "energy_above_hull_meV_per_atom": 30, "magnetic_order": "antiferromagnetic"}, "notes_on_the_results": {"notes": ["Electrons: 40.3 mₑ along c, 110 along b and 250 along a, with a harmonic mean of 79. Their density-of-states mass, with all bands and valleys, is 13.2 mₑ. At the edge's own wavevector, the next band of its spin lies 0.35 eV higher. Among the states within 0.1 eV of the edge, that vertical distance is no smaller.", "Holes: 9.53 mₑ along b, 9.89 along [101] and 76 at 19° from [10−1], with a harmonic mean of 13.7. Their density-of-states mass, with all bands and valleys, is 10.5 mₑ. At the edge's own wavevector, the next band of its spin lies 0.13 eV lower. Among the states within 0.1 eV of the edge, that vertical distance falls to zero.", "The gap of these bands, 0.74 eV, is well under HSE06's, 2.80, so their edges may be other states than the real ones, or have other shapes.", "The magnetic cell is twice as large as the crystal's primitive cell. That folds the bands, so the next band can be the same one, brought from another wavevector.", "The remaining notes are on the crystal's structure and ground state.", "The crystal's relaxation began in space group P-3m1 with 15 atoms in the primitive cell, and didn't keep that symmetry."], "on_the_method": {"known_error": "We have no test on magnets or on bands as narrow as its electrons' and holes', whose masses depend strongly on the functional, and whose real carriers often hop as small polarons."}}, "run_times": {"this_property": ["r²SCAN single point with band energies, 4 runs (30 atoms, 72 k-points, spin-polarised): from 2.6 min (bands at 35 k-points) to 10 min (bands at 320 k-points) on 16 vCPUs (Intel Xeon), summing to 23 min.", "BoltzTraP2, band interpolation and Boltzmann transport (30 atoms, 18 bands, 159 irreducible k-points): 5 s on 4 vCPUs (Intel Xeon).", "Together these used 6.3 vCPU-hours."]}}